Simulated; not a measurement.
{"formula": "Sc3Fe7Al2", "space_group": "R-3m", "property": "magnetocrystalline anisotropy and orbital moments", "method": {"name": "r²SCAN with spin–orbit coupling, in the projected form, by second variation, summed by tetrahedra, without the spins' canting", "program": "dft", "known_error": "On 20 ferromagnetic metals in our tests, given their measured structures and orders, it had the measured easy direction for 16 and the anisotropy constant within a factor of two for 10, but another order can reverse its sign. r²SCAN has no unique form for spins that can tilt. On 60 random magnets with small cells, in the DFT code but with smearing, older PAW data and coarser k-meshes, the spin–orbit part in its multicollinear form, which we trust less, differed from the projected form's by a median of 21%, and had the other sign for 6."}, "notes": ["The anisotropy is for 0 K, and includes the dipolar energy. We haven't tested the orbital moments against measurements.", "An element's sites are numbered as they come in the structure.", "The remaining notes are on the crystal's structure and ground state.", "r²SCAN puts the magnetic metals Cr, Fe and Co too low in energy beside many of their compounds, so one that has been made can seem unstable, most of all where that element is among its competing phases.", "r²SCAN can give a metal moments that are too large, or that the real one lacks, and can choose the wrong order."], "values": {"anisotropy_constant_MJ_per_m3": -0.25, "anisotropy_energy_meV_per_magnetic_atom": -0.04, "easy_plane_at_right_angles_to": "c", "direction_is_clear_of_the_k_point_error": true, "field_that_turns_it_out_of_the_plane_T": 0.77, "spin_magnetisation_T": 0.83, "orbital_moments_μB": {"spins along c": {"Sc1": -0.009, "Sc2": -0.002, "Fe1": 0.03, "Fe2": 0.047, "Al": 0.0}, "spins along a": {"Sc1": -0.015, "Sc2": -0.005, "Fe1": 0.044, "Fe2": 0.046, "Al": -0.003}}}, "structure": {"cell": {"a": 5.028, "c": 24.074}, "sites": [["Sc", "3a", 0, 0, 0], ["Sc", "6c", 0, 0, 0.1416], ["Fe", "3b", 0, 0, 0.5], ["Fe", "18h", 0.1664, 0.8336, 0.2486], ["Al", "6c", 0, 0, 0.3329]], "relaxed_in": "r²SCAN", "starting_structure": "a guess, made by putting other elements into a known structure and scaling its cell"}, "ground_state": {"method": "r²SCAN", "program": "dft", "energy_above_hull_meV_per_atom": 25, "magnetic_order": "ferrimagnetic"}, "notes_on_the_results": {"notes": ["Spin–orbit coupling is added to the collinear state by second variation. In r²SCAN the spin moments within atomic spheres are Sc1 −0.60, Sc2 −0.58, Fe1 2.54, Fe2 2.43, Al −0.14 μB. The magnetic atoms are taken to be those of Fe1 and Fe2.", "The spins lie in the plane at right angles to c. Along c they cost 0.0399 meV per magnetic atom more, so K = −0.255 MJ/m³, to within about 0.015 from the k-points and how they are summed.", "In meV per magnetic atom, the energy along a less that along c is made of −0.0260 from spin–orbit coupling in second variation with smearing, +0.0048 from removing the smearing and −0.0187 from the dipolar fields between the atoms (without a sample's shape). Half the change in each element's spin–orbit energy is Sc −0.0023, Fe −0.0240, Al −0.0004. That splits what two elements cause together equally between them, and would add up to the first part if second order were exact.", "Orbital moments are means over a site's atoms, projected on orthogonalised (Löwdin) atomic orbitals, in second variation, and positive where parallel to the atom's spin.", "As a magnet it has no easy axis, and so no magnetic hardness.", "The dipolar part is summed over the spin density of the run without spin–orbit coupling. It leaves out each atom's field on itself, taking an atom to be all the points that lie nearest to it. With touching spheres as the atoms, it would be −0.0172 meV per magnetic atom, in place of −0.0187.", "In its projected form, r²SCAN sees the spin density only along the direction that is being tested, so a tilt of the spins away from that direction has no exchange field. Symmetry lets the spins cant when they lie along some of these directions. The projected form leaves out the energy of that canting, which can exceed the whole anisotropy, and reverse its sign.", "The finest k-mesh has 2,048 points. The directions' energies are summed on it by tetrahedra, which have no smearing but converge more slowly with the k-mesh. The density, the spin and orbital moments and the elements' shares have a Gaussian smearing of 0.1 eV. The PAW data and the cutoff, of 561 eV, are the defaults of the DFT code."]}, "run_times": {"this_property": ["r²SCAN single point (12 atoms, 256 k-points, spin-polarised): 22 s on 4 vCPUs (Intel Xeon).", "NumPy and SciPy, dipolar sum over the spin density: 6 s on 4 vCPUs (Intel Xeon).", "r²SCAN single point with force-theorem magnetic anisotropy, continued from the converged state (12 atoms, 256 k-points, 2,048-point k-mesh for the non-self-consistent bands, spin-polarised): 3.6 min on 4 vCPUs (Intel Xeon).", "Together these used 16 vCPU-minutes."]}}